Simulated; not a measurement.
{"formula": "Cd2GeO4", "space_group": "Pnma", "property": "an insulator's quasiparticle gap, as photoemission measures it", "method": {"name": "G₀W₀, starting from the crystal as relaxed in r²SCAN", "program": "dft", "settings": {"start": "PBE"}, "as_run": ["G₀W₀ from PBE, by the DFT code, on the structure that r²SCAN relaxed in the DFT code, with the screening's full dependence on frequency and without spin–orbit coupling or phonons."], "by_quantity": ["band gap, least direct gap: G₀W₀ from PBE"], "in_general": "One step of many-body perturbation theory corrects a starting functional's band edges for screened exchange and correlation. Excitons, phonons and spin–orbit coupling, which usually lower absorption edges, are left out. Started from r²SCAN it averaged 0.1 eV above 24 simple solids' measured gaps, and started from HSE06 0.3, scattering by 0.2. From r²SCAN, shallow filled d levels left gaps too narrow, by 1.4 eV in CuCl and 0.5 in ZnO, probably partly because our basis is incomplete. The DFT code calculates the quasiparticle levels. Our own scripts extrapolate them in plane waves and k-points, interpolate the corrections onto the crystal's denser bands, and for heavy atoms may estimate spin–orbit coupling from its effect in r²SCAN.", "caveats": ["One step of GW depends on its start. From PBE it usually leaves gaps too narrow, most with shallow filled d levels, or where it more than doubles PBE's gap."]}, "notes": ["G₀W₀ from PBE, by the DFT code, on the structure that r²SCAN relaxed in the DFT code, with the screening's full dependence on frequency and without spin–orbit coupling or phonons."], "caution": "Some of these results are doubtful; see the notes after them.", "values": {"band_gap_by_G₀W₀_from_PBE_in_eV": 2.92, "least_direct_gap_by_G₀W₀_from_PBE_in_eV": 2.92, "excess_of_the_least_direct_gap_over_the_band_gap_by_G₀W₀_from_PBE_in_eV": 0}, "structure": {"cell": {"a": 11.179, "b": 6.597, "c": 5.22}, "sites": [["Cd", "4a", 0, 0, 0], ["Cd", "4c", 0.2197, 0.25, 0.4883], ["Ge", "4c", 0.4017, 0.25, 0.933], ["O", "4c", 0.0471, 0.25, 0.7105], ["O", "4c", 0.4038, 0.25, 0.2668], ["O", "8d", 0.1652, 0.539, 0.2801]], "relaxed_in": "r²SCAN", "starting_structure": "a measured one from the Crystallography Open Database"}, "notes_on_the_results": {"notes": ["Band gap by G₀W₀: 2.92 eV, direct, at Γ. Other k-points, in another valley or along a flat band, lie so near an edge in energy that whether the gap is direct is too close to tell. Taken at face value, the valence band is 0.01 eV lower at the zone-boundary point k = (0.5, 0, 0) than at Γ. Here k is in the reciprocal axes of the conventional cell.", "In PBE, G₀W₀'s two edge states lie 1.24 eV apart. With bare exact exchange in place of PBE's exchange and correlation they would lie 10.5 eV apart, so screening takes back 7.6 eV. The quasiparticles' weights Z are 0.75 at the top and 0.82 at the bottom.", "Convergence: 18 k-points, with the screening and the empty bands cut off at 100 eV, give an unconverged 2.42 eV. Extrapolating the mesh, from 8 and 18 points, changes that by +0.02 eV. Extrapolating the basis, by runs with harder PAW files and cutoffs of up to 260 eV on a coarser mesh, and by a remainder that is fitted to higher cutoffs in small cells, changes it by +0.47 eV. The numerical error is about ±0.08 eV, mostly from the basis."], "on_the_method": {"caveats": ["The numerical error is about ±0.08 eV, mostly from the basis."], "uncertainty_of_the_calculation": {"band gap": "0.08 eV"}}}, "run_times": {"this_calculation": ["G₀W₀@PBE quasiparticle energies with their ground state, 3 runs (28 atoms): from 3.4 min (2 k-points, 1,030 bands, 100 eV screening cutoff) to 18 min (8 k-points, 1,030 bands, 100 eV screening cutoff) on 4 vCPUs (Intel Xeon), summing to 34 min.", "G₀W₀@PBE quasiparticle energies with their ground state, 2 runs (28 atoms): 4.8 min (2 k-points, 2,009 bands, 165 eV screening cutoff) and 7.6 min (18 k-points, 1,030 bands, 100 eV screening cutoff) on 16 vCPUs.", "G₀W₀@PBE quasiparticle energies with their ground state (28 atoms, 2 k-points, 3,821 bands, 260 eV screening cutoff): 7.6 min on 60 vCPUs (AMD EPYC).", "r²SCAN single point with band energies (28 atoms, 24 k-points, bands at 7 k-points): 12 s on 4 vCPUs (AMD EPYC).", "r²SCAN+SOC single point with band energies (28 atoms, 24 k-points, with a search for the band edges over many further k-points): 69 s on 16 vCPUs (AMD EPYC).", "Together these used 14 vCPU-hours."]}}